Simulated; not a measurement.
{"formula": "Ge(SeO3)2", "space_group": "P2_1/c", "property": "point defect", "of": {"defect": "O vacancy", "site": ["O", "4e", 0.2839, 0.1604, 0.9828]}, "method": {"name": "r²SCAN supercell at one k-point, searched from several starting structures in PBEsol, corrected for its size, and set against HSE06's band edges", "program": "VASP 6.6.1, with our DFT code for the band edges and the permittivity, and pydefect 0.10.1 for the correction", "known_error": "Seven anion vacancies' levels were 0.6 eV from measured ones on average; formation energies were 0.5 eV off for Schottky and Frenkel pairs, nearly all in halides, and a like calculation of neutral oxygen vacancies was 0.8 eV off."}, "notes": ["The remaining notes are on the crystal's structure and ground state.", "The gap in r²SCAN is typically 20 to 30% too narrow, by our tests."], "caution": "Some of these results are doubtful; see the notes after them.", "structure": {"cell": {"a": 5.067, "b": 6.879, "c": 8.83, "beta": 124.1}, "sites": [["Ge", "2a", 0, 0, 0], ["Se", "4e", 0.3106, 0.1727, 0.7964], ["O", "4e", 0.1951, 0.0891, 0.242], ["O", "4e", 0.2882, 0.7128, 0.5872], ["O", "4e", 0.2839, 0.1604, 0.9828]], "relaxed_in": "r²SCAN", "starting_structure": "a calculated one from the Materials Project"}, "values": {"host_band_gap_eV": 5.83, "stable_charges": [2, 1, 0, -1, -2], "transition_levels": [{"charges": "+2/+1", "above_valence_band_eV": 1.73, "below_conduction_band_eV": 4.09}, {"charges": "+1/0", "above_valence_band_eV": 2.51, "below_conduction_band_eV": 3.31}, {"charges": "0/-1", "above_valence_band_eV": 4.61, "below_conduction_band_eV": 1.22}, {"charges": "-1/-2", "above_valence_band_eV": 4.68, "below_conduction_band_eV": 1.15}], "formation_energy_with_fermi_level_at_valence_band_top_eV": {"+2": -2.29, "+1": -0.56, "0": 1.96, "-1": 6.56, "-2": 11.24}, "formation_energy_with_fermi_level_in_mid_gap_eV": 1.96, "growth_for_these_energies": {"favours_the_defect": "most", "chemical_potentials_from_elements_at_0_K_eV": {"O": -1.17}, "in_equilibrium_with": ["elemental Se", "solid GeO₂ from the Materials Project"]}, "opposite_growth": {"chemical_potentials_from_elements_at_0_K_eV": {"O": -1.1}, "in_equilibrium_with": ["O₂ gas at 1000 K and 1 bar"], "adds_to_formation_energy_eV": 0.06}, "unpaired_electrons": {"+2": 0, "+1": 1, "0": 0, "-1": 1, "-2": 0}, "capture_of_a_carrier": {"charge_before": 1, "captures": "electron", "zero_phonon_line_eV": 3.31, "relaxation_energy_eV": 1.08, "mean_phonon_energy_meV": 62, "huang_rhys_factor": null, "classical_barrier_to_nonradiative_capture_eV": 1.16, "emission_peak_if_radiative_eV": 2.24, "emission_width_at_300_K_eV": 0.67}}, "ground_state": {"method": "r²SCAN", "program": "our DFT code", "energy_above_hull_meV_per_atom": 0, "magnetic_order": "none"}, "notes_on_the_results": {"notes": ["Charges from +2 to −2 were calculated, in a supercell of 72 atoms whose images lie 10.1 Å apart. There, at one mean-value k-point, away from Γ, VASP relaxed 15 defect structures with PBEsol, and then, with r²SCAN, the best at each charge that the defect held. A relaxation stops, often at its first step in the second functional, once it is predicted to gain under 4 meV more in the first or 8 meV in the second, and that gain is counted. One that runs out of steps may have up to 50 meV left. The size correction (after Kumagai and Oba) uses a static permittivity of 6.4 to 8.9 by axis. Of three sites it is on the one that is lowest at a charge of +2, by 0.04 and 0.05 eV in PBEsol. Its other charges were started only there, and on another site its levels may differ.", "Aligned by the mean electrostatic potential, HSE06's valence-band top lies 0.70 eV below r²SCAN's, and its conduction-band bottom 0.43 eV above r²SCAN's, whose gap is 4.70 eV with the supercell's settings. Unless it is said below, a deep level stays put while those edges move, so its depth changes by that edge's shift.", "At a charge of +2, its nearest Se (at first 1.73 Å away) moves about 0.85 Å outwards, and its nearest Ge (at first 1.89 Å away) moves about 0.25 Å outwards. At a charge of +1, with one unpaired electron and 80% of the atoms' spin on one Se and one O, its nearest Se (at first 1.73 Å away) moves about 0.05 Å outwards, and its nearest Ge (at first 1.89 Å away) moves about 0.3 Å outwards. At a charge of 0, its nearest Se (at first 1.73 Å away) moves about 0.15 Å inwards, and its nearest Ge (at first 1.89 Å away) moves about 0.05 Å inwards. At a charge of −1, with one unpaired electron and 55% of the atoms' spin on one Ge and one Se, its nearest Se (at first 1.73 Å away) moves by under 0.05 Å on average, and its nearest Ge (at first 1.89 Å away) moves about 0.15 Å inwards. At a charge of −2, its nearest Se (at first 1.73 Å away) moves about 0.4 Å inwards, and its nearest Ge (at first 1.89 Å away) moves about 0.1 Å inwards.", "At a charge of +1 the defect can capture an electron from the conduction-band bottom, which frees 3.31 eV. The atoms then move, by 5.3 amu^½ Å in mass-weighted distance, and give 1.08 eV to phonons, so the emission peaks at 2.24 eV. Of that relaxation, 0.31 eV is the correction for the cell's size, mostly for the ions' polarisation beyond it. The motion and its forces are only those within the cell. By the forces that set off that motion, the phonons' mean energy is 62 meV, and so the Huang–Rhys factor is 17. That makes the band 0.61 eV wide at half its height in the cold, and 0.67 eV at 300 K. The two states' parabolas cross 1.2 eV up, which is the classical barrier to capture without light. Any error in HSE06's gap passes into these energies. Stiff modes rule the phonons' mean energy, and far softer ones the atoms' motion, so that Huang–Rhys factor can't be trusted. The electron is taken from its band's edge, though by this method it first traps itself in this crystal, by 0.71 eV, which would lower the zero-phonon line by as much. In our tests in GaN, this method's emission peaks were 0.15 to 0.9 eV too low.", "O₂ is taken as no richer than at 1000 K and 1 bar, and all else is at 0 K. With the Fermi level less than 1.15 eV above the valence-band top, or less than 0.21 eV below the conduction-band bottom, its energy is below zero, so it would form until it had pushed the Fermi level back.", "The charge −1 is stable by only 0.03 eV, which is within this method's error, so it may not be stable at all. HSE06 often makes so wide a gap too narrow, by a few tenths of an eV or, in the widest, by over 2 eV, so levels may lie further from one edge or both than is given, and one just inside the true gap may be missed. The edges' error also passes into the formation energies of charged states, and of those with a shallow or localised carrier."]}, "run_times": {"this_property": ["Our DFT code, r²SCAN single point (18 atoms, 40 k-points): 8 s on 4 vCPUs (AMD EPYC).", "Our DFT code, HSE06 single point with band energies (18 atoms, 24 k-points, bands at 5 k-points): 74 s on 16 vCPUs (AMD EPYC).", "Our DFT code, r²SCAN single point with band energies (18 atoms, 72 k-points, bands at 4 k-points): 12 s on 4 vCPUs (AMD EPYC).", "Our DFT code, r²SCAN DFPT Γ-point phonons, permittivity and Born charges with their ground state (18 atoms, 40 k-points, further k-points of its own for the field's response): 30 s on 16 vCPUs (AMD EPYC).", "pydefect, finite-size charge corrections, 17 runs: 2 to 4 s each on 4 vCPUs (AMD EPYC), summing to 42 s.", "Its runs, timed or not, include those on the perfect crystal, and any on an element, but not those behind its hull of competing phases."]}}